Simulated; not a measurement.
{"formula": "TiNbO4", "space_group": "P-1", "property": "electric field gradients and quadrupole couplings", "method": {"name": "r²SCAN+U (U = 1.4 eV on Ti)", "program": "dft", "known_error": "In our tests on 74 crystals, none a known magnet or with a U, 83 quadrupole couplings lay typically 10% from the measured ones, but small ones can be far off, and in four salts with nearly degenerate d orbitals Fe's Mössbauer splittings were mostly 1.6 to 3 times too large."}, "notes": ["The gradients are for atoms at rest. Vzz is the tensor's principal value of largest size. A coupling is the size of eQVzz/h, for the isotope's tabulated quadrupole moment Q (Stone, IAEA, INDC(NDS)-0833, 2021). A site's number counts its element's sites in the structure's order.", "The gradients are those of the magnetic state, whose order, uneven filling of the orbitals or slight distortion can give a site a gradient or an asymmetry that the structure's symmetry forbids. Where it makes a site's atoms differ, the largest is given. An NQR line leaves out the hyperfine field of that order, which would split it.", "The remaining notes are on the crystal's structure and ground state.", "r²SCAN+U can choose the wrong magnetic order, or give one to a crystal that really has none.", "A U can give moments to a compound with one d electron that really has none, as it does the metal SrVO₃, and VO₂, whose ions really pair.", "With a U, an order of the d orbitals can distort a crystal far more than it really does."], "caution": "Some of these results are doubtful; see the notes after them.", "values": {"sites": {"Ti": {"Vzz_1e21_V_per_m2": 5.2, "asymmetry": 0.23, "isotope": "49Ti", "quadrupole_coupling_size_MHz": 31.1, "highest_NQR_line_MHz": 6.62}, "Nb": {"Vzz_1e21_V_per_m2": 7.62, "asymmetry": 0.13, "Vzz_axis": "at 53° to its shortest bond (to O)", "isotope": "93Nb", "quadrupole_coupling_size_MHz": 59.0, "highest_NQR_line_MHz": 9.81}, "O1": {"Vzz_1e21_V_per_m2": -2.18, "asymmetry": 0.29, "isotope": "17O", "quadrupole_coupling_size_MHz": 1.35, "highest_NQR_line_MHz": 0.399}, "O2": {"Vzz_1e21_V_per_m2": -1.64, "asymmetry": 0.54, "isotope": "17O", "quadrupole_coupling_size_MHz": 1.01, "highest_NQR_line_MHz": 0.29}, "O3": {"Vzz_1e21_V_per_m2": -3.01, "asymmetry": 0.32, "isotope": "17O", "quadrupole_coupling_size_MHz": 1.86, "highest_NQR_line_MHz": 0.547}, "O4": {"Vzz_1e21_V_per_m2": 2.59, "asymmetry": 1.0, "isotope": "17O", "quadrupole_coupling_size_MHz": 1.6, "highest_NQR_line_MHz": 0.424}}}, "structure": {"cell": {"a": 4.728, "b": 5.08, "c": 5.64, "alpha": 90.3, "beta": 91.18, "gamma": 90.65}, "sites": [["Ti", "2i", 0.0054, 0.2543, 0.1648], ["Nb", "2i", 0.4938, 0.2461, 0.6804], ["O", "2i", 0.228, 0.9049, 0.1162], ["O", "2i", 0.2383, 0.4125, 0.88], ["O", "2i", 0.2772, 0.4227, 0.3838], ["O", "2i", 0.2809, 0.9257, 0.6139]], "relaxed_in": "r²SCAN+U (U = 1.4 eV on Ti)", "starting_structure": "a calculated one from the Alexandria database"}, "ground_state": {"method": "r²SCAN+U", "program": "dft", "energy_above_hull_meV_per_atom": 0, "magnetic_order": "antiferromagnetic"}, "notes_on_the_results": {"notes": ["By Löwdin's projections, Nb's d orbitals hold 3.01 electrons, and dxy + dx²−y² − (dxz + dyz)/2 − dz² is +0.06, with z along the axis of Vzz. These counts move charge from anions to cations, so they compare only between sites with like neighbours, and to about 0.03 electron. A positive imbalance makes Vzz more positive, but uneven p orbitals, which aren't counted, often outweigh it.", "Where the asymmetry is near 1, Vzz's sign and axis say little.", "The remaining notes are on the crystal's structure and ground state.", "The crystal's relaxation began in space group P2/c with 12 atoms in the primitive cell, and didn't keep that symmetry.", "The electrons with a U may settle in several states, and this is the lowest that a search found in this cell."]}, "run_times": {"this_property": ["r²SCAN+U single point with electric field gradients (24 atoms, 160 k-points, spin-polarised): 33 s on 16 vCPUs (Intel Xeon).", "r²SCAN+U single point (24 atoms, 160 k-points, spin-polarised): 66 s on 16 vCPUs (AMD EPYC).", "Together these used 26 vCPU-minutes."]}}